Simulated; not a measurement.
{"formula": "In2S3", "space_group": "R-3c", "property": "lattice thermal conductivity", "of": {"temperature_K": 600}, "method": {"name": "the phonons' Boltzmann equation with three-phonon, four-phonon and isotope scattering, and wave-like tunnelling between branches, on forces from r²SCAN", "program": "The DFT code, phono3py 4.13 and FourPhonon 1.3, with our own scripts for the force constants", "known_error": "In our test of r²SCAN near 300 K on 7 crystals with such strongly damped phonons, it was typically a factor of 1.4 from the measured value, and mostly too low."}, "notes": ["The conductivity is a mean over directions, for the perfect lattice as it is at 0 K, whether or not that survives to this temperature.", "The force constants were fitted to the forces in 96 randomly displaced supercells, with Born charges found by perturbation theory with r²SCAN.", "The strongest bonds set the cubic forces' share, which says little of a loosely held atom.", "The carriers' medians are weighted by the heat that each mode carries, and that of the free path needn't be the product of the other two. These medians follow whichever modes still carry the heat, so more scattering can raise them.", "Branches are counted from the lowest at each wavevector.", "The phonons' mesh has 1,089 wavevectors, and a listed mode's share of the heat is that of all its equivalent wavevectors together. The modes nearest Γ also stand for the longer waves that the mesh misses, so their shares, and those of the lowest frequencies, depend on the mesh.", "Tunnelling between branches is in the conductivity, and is left out of the shares of the heat and of the medians. Tunnelling isn't calculated again for any figure in grains, with one isotope or without four-phonon scattering.", "The grains' walls are taken to scatter every phonon.", "Wavevectors q are in the reciprocal axes of the conventional cell.", "The remaining notes are on the crystal's structure and ground state.", "The measured crystal that matches it was made under high pressure, and may be only metastable at normal pressure.", "A real form can lie above another if it is made at high pressure or temperature. DFT can also misrank two forms, as r²SCAN puts rutile above anatase, and hcp Co above bcc."], "caution": "Some of these results are doubtful; see the notes after them.", "structure": {"cell": {"a": 6.6, "c": 17.729}, "sites": [["In", "12c", 0, 0, 0.1456], ["S", "18e", 0.2996, 0, 0.25]], "relaxed_in": "r²SCAN", "starting_structure": "a measured one from the Crystallography Open Database"}, "values": {"conductivity_W_per_m_K": 1.9, "conductivity_by_axis_W_per_m_K": {"a": 1.8, "b": 1.8, "c": 2.2}, "isotopically_pure_conductivity_W_per_m_K": 1.9, "conductivity_in_100_nm_grains_W_per_m_K": 1.4, "lattice_thermal_diffusivity_mm2_per_s": 1.0, "isochoric_heat_capacity_MJ_per_m3_K": 1.82, "heat_carriers": {"median_free_path_nm": 23, "median_speed_km_per_s": 2.3, "median_lifetime_ps": 8.0, "percent_of_heat_capacity_that_carries_half_the_heat": 0.55}, "frequency_below_which_heat_is_carried_cm-1": {"50%": 41, "90%": 127}, "percent_of_heat_by_frequency_cm-1": {"0 to 20": 7, "20 to 40": 42, "40 to 60": 19, "60 to 80": 8, "80 to 100": 6, "100 to 120": 5, "120 to 140": 3, "140 to 160": 2, "160 to 180": 1, "over 180": 5}, "percent_of_heat_by_branch": {"1": 14, "2": 27, "3": 31, "4": 2, "5": 1, "6": 2, "7 to 30": 22}, "modes_that_carry_the_most_heat": [{"branch": 3, "at": "q = (1/11, 0, 0)", "equivalent_wavevectors": 6, "frequency_cm-1": 28, "speed_km_per_s": 5.1, "lifetime_ps": 32, "percent_of_heat": 8.5}, {"branch": 3, "at": "q = (0, 0, 1/3)", "equivalent_wavevectors": 2, "frequency_cm-1": 31, "speed_km_per_s": 4.8, "lifetime_ps": 68, "percent_of_heat": 7.5}, {"branch": 2, "at": "q = (1/11, 0, 1/3)", "equivalent_wavevectors": 6, "frequency_cm-1": 22, "speed_km_per_s": 2.5, "lifetime_ps": 50, "percent_of_heat": 3.4}, {"branch": 3, "at": "q = (1/11, 0, 1/3)", "equivalent_wavevectors": 6, "frequency_cm-1": 39, "speed_km_per_s": 4.6, "lifetime_ps": 13, "percent_of_heat": 3.0}, {"branch": 2, "at": "q = (0, 1/11, 1/3)", "equivalent_wavevectors": 6, "frequency_cm-1": 21, "speed_km_per_s": 2.5, "lifetime_ps": 43, "percent_of_heat": 2.9}, {"branch": 2, "at": "q = (1/11, 0, 0)", "equivalent_wavevectors": 6, "frequency_cm-1": 13, "speed_km_per_s": 2.4, "lifetime_ps": 42, "percent_of_heat": 2.6}, {"branch": 3, "at": "q = (0, 1/11, 1/3)", "equivalent_wavevectors": 6, "frequency_cm-1": 39, "speed_km_per_s": 4.5, "lifetime_ps": 12, "percent_of_heat": 2.5}, {"branch": 3, "at": "q = (1/11, 1/11, 0)", "equivalent_wavevectors": 6, "frequency_cm-1": 47, "speed_km_per_s": 4.9, "lifetime_ps": 12, "percent_of_heat": 2.3}], "heat_capacity_weighted_anharmonic_linewidth_percent_of_frequency": 6.4, "cubic_forces_at_classical_thermal_displacements_percent_of_harmonic": 26, "four_phonon_percent_of_heat_carrying_phonons_scattering": 14, "tunnelling_percent_of_conductivity": 15}, "ground_state": {"method": "r²SCAN", "program": "dft", "energy_above_hull_meV_per_atom": 21, "magnetic_order": "none"}, "notes_on_the_results": {"notes": ["The conductivity would be 14% higher without four-phonon scattering, and 1% higher in the relaxation-time approximation.", "Our own correction for the longest sound waves, which phono3py's mesh samples poorly, gives 13% of the conductivity.", "At 600 K its phonons are strongly damped. Heat then also shifts their frequencies, which is left out, and can change the value by a third or more.", "A separate calculation of its harmonic spectrum, by frozen waves, found no imaginary mode at its own wavevectors.", "The remaining notes are on the crystal's structure and ground state.", "The crystal lies 21 meV per atom above another structure of this formula, a measured one (COD 4000813) in space group I4_1/amd.", "At its size, the gap in r²SCAN is typically 20 to 40% too narrow, by our tests, and can be under half the real one."]}, "run_times": {"this_property": ["Drawing of randomly displaced supercells: 1 s on 4 vCPUs (AMD EPYC).", "r²SCAN single point, 86 runs: from 6 s (40 atoms, 9 k-points) to 16 s (40 atoms, 12 k-points) on 16 vCPUs (AMD EPYC), summing to 14 min.", "r²SCAN single point, 14 runs (30 atoms): from 17 s (9 k-points) to 24 s (12 k-points) on 4 vCPUs, summing to 5.2 min.", "r²SCAN DFPT permittivity and Born charges with their ground state (10 atoms, 100 k-points, 8×8×8 k-mesh for the density and further k-points of its own for the field's response): 31 s on 16 vCPUs (AMD EPYC).", "phono3py and FourPhonon, phonon Boltzmann transport with three-phonon scattering and randomly sampled four-phonon processes, after a fit of force constants to given forces (10 atoms, 1,089 three-phonon q-points): 4.2 min on 16 vCPUs (AMD EPYC).", "Together these used 5.4 vCPU-hours."]}}